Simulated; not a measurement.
{"formula": "ZnMn3O(PO4)3", "space_group": "P2_1/m", "property": "magnetic ground state among collinear orders", "method": {"name": "r²SCAN+U (U = 1.7 eV on Mn)", "program": "dft", "known_error": "On oxides and halides with a U in our tests, it told rightly whether a magnet has a net moment or is an antiferromagnet in 158 of 184, missed measured ordered moments by 0.3 μB on average, and gave an order to 10 of 11 that really have none. Its competing phases and elements may have used any of our builds. Put on one zero, their energies agreed within 0.13 meV per atom in nine of ten, but about one magnetic run in fifty ended in another state."}, "notes": ["The moments are spins alone, and a site's is that within a sphere whose radius is about 0.4 of its atom's shortest bond.", "A label such as Mn1 counts that element's sites, in the structure's order.", "In our tests on oxides, the gap in r²SCAN with a U missed measured ones by 0.5 eV on average, and was about as often too wide as too narrow."], "caution": "Some of these results are doubtful; see the notes after them.", "values": {"magnetic_order": "ferrimagnetic", "kind_of_order_is_decided_in_this_method": false, "net_moment_μB_per_formula_unit": 4.0, "magnetisation_T": 0.19, "site_moments_μB": {"Mn1": 3.48, "Mn2": 3.2, "Mn3": -3.26, "O1": -0.05, "O7": 0.03}, "list_of_orders": [{"order": "spins opposed in none of the Mn1–Mn1 pairs at 3.05 Å, none of the Mn2–Mn3 pairs at 3.72 Å, all of the Mn3–Mn3 pairs at 4.64 Å and none of the Mn2–Mn3 pairs at 4.96 Å", "energy_meV_per_magnetic_atom": -1.3}, {"order": "spins opposed in none of the Mn1–Mn1 pairs at 3.05 Å, none of the Mn2–Mn3 pairs at 3.72 Å, none of the Mn3–Mn3 pairs at 4.64 Å and all of the Mn2–Mn3 pairs at 4.96 Å", "energy_meV_per_magnetic_atom": -1.1}, {"order": "spins opposed in none of the Mn1–Mn1 pairs at 3.05 Å, all of the Mn2–Mn3 pairs at 3.72 Å, all of the Mn3–Mn3 pairs at 4.64 Å and none of the Mn2–Mn3 pairs at 4.96 Å", "energy_meV_per_magnetic_atom": -1.1}, {"order": "the ground state's order (spins opposed in none of the Mn1–Mn1 pairs at 3.05 Å, all of the Mn2–Mn3 pairs at 3.72 Å, none of the Mn3–Mn3 pairs at 4.64 Å and all of the Mn2–Mn3 pairs at 4.96 Å)", "energy_meV_per_magnetic_atom": -1.0}, {"order": "parallel spins", "energy_meV_per_magnetic_atom": 0}, {"order": "spins opposed in all of the Mn1–Mn1 pairs at 3.05 Å, all of the Mn2–Mn3 pairs at 3.72 Å, none of the Mn3–Mn3 pairs at 4.64 Å and all of the Mn2–Mn3 pairs at 4.96 Å", "energy_meV_per_magnetic_atom": 19.3}]}, "structure": {"cell": {"a": 7.578, "b": 6.102, "c": 10.535, "beta": 99.17}, "sites": [["Zn", "2e", 0.3771, 0.25, 0.8732], ["Mn", "2a", 0, 0, 0], ["Mn", "2e", 0.3585, 0.25, 0.204], ["Mn", "2e", 0.7688, 0.25, 0.4509], ["P", "2e", 0.2068, 0.25, 0.4739], ["P", "2e", 0.6892, 0.25, 0.1324], ["P", "2e", 0.7229, 0.25, 0.7688], ["O", "2e", 0.0159, 0.25, 0.4061], ["O", "2e", 0.1166, 0.25, 0.0838], ["O", "2e", 0.337, 0.25, 0.3751], ["O", "2e", 0.4956, 0.25, 0.0527], ["O", "2e", 0.6513, 0.25, 0.269], ["O", "2e", 0.7699, 0.25, 0.6361], ["O", "2e", 0.894, 0.25, 0.8708], ["O", "4f", 0.2199, 0.5336, 0.8972], ["O", "4f", 0.2548, 0.0533, 0.5643], ["O", "4f", 0.3996, 0.5598, 0.201]], "relaxed_in": "r²SCAN+U (U = 1.7 eV on Mn)", "starting_structure": "a calculated one from the Materials Project"}, "ground_state": {"method": "r²SCAN+U", "program": "dft", "energy_above_hull_meV_per_atom": 61}, "notes_on_the_results": {"notes": ["By their coarse meshes of k-points, the list's energies can be several meV off.", "The magnetic order is undecided, since the lowest states are too close to rank with confidence. One of them has a net moment of 8.0 μB per formula unit, and the values are for another. Spins are parallel out to 3.53 Å, and opposed in all of the Mn2–Mn3 pairs at 3.72 Å and in none of the Mn3–Mn3 pairs at 4.64 Å.", "This is the lowest state found from 36 collinear starts. The list's distances and energies, per Mn, are from rougher runs with fewer k-points, on the structure relaxed from parallel spins. With the full k-points, and relaxed only where that promised a gain, this state lies 1.0 meV per Mn below parallel spins. Relaxing this order promised next to no gain, so its structure is the one to which the parallel start relaxed. The order that is lowest in the list has no final run to set against this one, so the pattern of the opposed spins is in doubt. In the rougher runs, an opposed order at −0.8 meV per Mn has a gap in r²SCAN+U that is 0.22 eV wider than parallel spins'. The list leaves out further states, from −0.8 up.", "The electrons with a U may settle in several states, and this is the lowest that a search found in this cell."]}}